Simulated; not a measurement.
{"formula": "ThCuPO", "space_group": "P4/nmm", "property": "Bader charges", "method": {"name": "r²SCAN, with Bader's analysis of the density", "program": "our DFT code", "known_error": "In our tests on over 100 crystals, our DFT code's and VASP's mean charges of an element differed by 0.01 e in the median, and by about 0.3 e at most, in perchlorates, where our DFT code's match a calculation with all the electrons."}, "notes": ["A Bader charge is not an oxidation state: in a salt it's usually smaller, and in an alloy it also counts how the atoms share the space.", "Our own script averages the atoms' charges, and gives any maximum of the density on a bond between two like atoms of a non-metal or metalloid to those atoms.", "Electrons between the atoms, as in an electride, count as an atom's unless the density has a maximum there.", "The values leave out spin–orbit coupling.", "The remaining notes are on the crystal's structure and ground state.", "r²SCAN puts Cu's and Ag's filled d levels too high, so such a compound's gap is typically 0.6 to 1.1 eV too narrow, and can close."], "structure": {"origin_choice": 2, "cell": {"a": 3.893, "c": 8.303}, "sites": [["Th", "2c", 0.25, 0.25, 0.3335], ["Cu", "2a", 0.75, 0.25, 0], ["P", "2c", 0.25, 0.25, 0.8319], ["O", "2b", 0.75, 0.25, 0.5]], "relaxed_in": "r²SCAN", "starting_structure": "a calculated one from the Materials Project"}, "values": {"mean_charges_e": {"Th": 2.43, "Cu": 0.19, "P": -1.26, "O": -1.37}, "mean_basin_volumes_Å3": {"Th": 18.4, "Cu": 12.2, "P": 20.7, "O": 11.6}}, "ground_state": {"method": "r²SCAN", "program": "our DFT code", "energy_above_hull_meV_per_atom": 0, "magnetic_order": "none"}, "run_times": {"this_property": ["Our DFT code, r²SCAN single point with Bader charges (8 atoms, 648 k-points): 16 s on 4 vCPUs (AMD EPYC)."]}}